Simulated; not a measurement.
{"formula": "Ca4Sb2Te", "space_group": "I-42d", "property": "Seebeck coefficient against doping and temperature", "of": {"carriers": "electrons"}, "method": {"name": "Boltzmann equation at a constant relaxation time, on HSE06's bands with spin–orbit coupling, as our own script fitted them to its levels and r²SCAN's", "program": "The DFT code and BoltzTraP2 26.3.1", "known_error": "In our only tests with gaps over 1 eV in r²SCAN, on three oxides and TiCoSb, whose gaps reach 2.2 eV, it fell short of all 14 measured coefficients, typically by a third."}, "notes": ["BoltzTraP2 interpolated the bands from 173 k-points that symmetry leaves distinct, and misses further points near the edges by about 3 meV.", "Each mass is that of one parabolic band with as many electrons and the same conductivity or Seebeck coefficient.", "The values without an axis are for grains of all orientations side by side.", "While one sign of carrier conducts, the coefficient depends on how the relaxation time changes with energy, and not on its length. The second set of values has scattering in proportion to the density of states, which in doped crystals missed measurements by more, nearly always falling short, and sometimes had the wrong sign.", "Doping only moves the Fermi level in the static crystal's bands, which is crude at 10²¹ per cm³. Phonon drag and polarons are left out, and whether the crystal can be so doped or so heated isn't calculated.", "The remaining notes are on the crystal's structure and ground state.", "The gap in r²SCAN+rVV10 is typically 20 to 30% too narrow, by our tests.", "With spin–orbit coupling a gap in r²SCAN+rVV10 is usually too narrow, so it needn't be nearer the real one than the gap without."], "caution": "Some of these results are doubtful; see the notes after them.", "structure": {"cell": {"a": 9.439, "c": 9.434}, "sites": [["Ca", "16e", 0.0753, 0.1745, 0.3075], ["Sb", "8d", 0.3686, 0.25, 0.125], ["Te", "4a", 0, 0, 0]], "relaxed_in": "r²SCAN+rVV10", "starting_structure": "a calculated one from the Alexandria database"}, "values": {"net_doping_per_cm3": [1e+18, 1e+19, 1e+20, 1e+21], "seebeck_coefficient_microvolt_per_K": {"300 K": [-674, -476, -278, -95], "600 K": [-749, -551, -353, -163], "900 K": [-792, -594, -396, -202]}, "seebeck_coefficient_with_scattering_by_density_of_states_microvolt_per_K": {"300 K": [-632, -434, -238, -53], "600 K": [-705, -507, -309, -120], "900 K": [-750, -558, -360, -169]}, "seebeck_coefficient_by_axis_microvolt_per_K": {"a": {"300 K": [-672, -474, -276, -89], "600 K": [-742, -544, -346, -155], "900 K": [-786, -588, -390, -196]}, "c": {"300 K": [-678, -480, -284, -108], "600 K": [-763, -565, -367, -179], "900 K": [-804, -606, -408, -213]}}, "conductivity_over_relaxation_time_1e18_per_ohm_m_s": {"300 K": [0.025, 0.25, 2.5, 21], "600 K": [0.019, 0.19, 1.9, 16], "900 K": [0.015, 0.15, 1.5, 13]}, "conductivity_over_relaxation_time_by_axis_1e18_per_ohm_m_s": {"a": {"300 K": [0.026, 0.26, 2.6, 21], "600 K": [0.019, 0.19, 1.9, 16], "900 K": [0.014, 0.14, 1.4, 13]}, "c": {"300 K": [0.023, 0.23, 2.3, 20], "600 K": [0.019, 0.19, 1.8, 17], "900 K": [0.016, 0.16, 1.6, 15]}}, "undoped_seebeck_coefficient_microvolt_per_K": {"900 K": 514}, "undoped_seebeck_coefficient_with_scattering_by_density_of_states_microvolt_per_K": {"900 K": 881}, "undoped_seebeck_coefficient_by_axis_microvolt_per_K": {"a": {"900 K": 548}, "c": {"900 K": 433}}, "undoped_conductivity_over_relaxation_time_1e18_per_ohm_m_s": {"900 K": 0.00038}, "undoped_conductivity_over_relaxation_time_by_axis_1e18_per_ohm_m_s": {"a": {"900 K": 0.0004}, "c": {"900 K": 0.00034}}, "undoped_carriers_of_each_sign_per_cm3": {"900 K": 5700000000000000.0}, "fermi_level_above_the_conduction_band_bottom_eV": {"300 K": [-0.14, -0.08, -0.02, 0.07], "600 K": [-0.34, -0.22, -0.1, 0.04], "900 K": [-0.56, -0.39, -0.2, -0.01]}, "conductivity_mass_in_electron_masses": {"300 K": [1.1, 1.1, 1.1, 1.4], "600 K": [1.5, 1.5, 1.5, 1.7], "900 K": [1.9, 1.9, 1.9, 2.1]}, "seebeck_mass_in_electron_masses": {"300 K": [4.0, 4.0, 4.0, 3.4], "600 K": [3.6, 3.6, 3.6, 3.5], "900 K": [3.4, 3.4, 3.4, 3.3]}, "highest_power_factor_over_relaxation_time_1e10_W_per_m_K2_s": {"300 K": 25, "600 K": 44, "900 K": 55}, "doping_at_that_power_factor_per_cm3": {"300 K": 4e+20, "600 K": 8e+20, "900 K": 1e+21}, "seebeck_coefficient_at_that_power_factor_microvolt_per_K": {"300 K": -173, "600 K": -178, "900 K": -202}, "gap_of_these_bands_eV": 1.66}, "ground_state": {"method": "r²SCAN+rVV10", "program": "dft", "energy_above_hull_meV_per_atom": 0, "magnetic_order": "none"}, "notes_on_the_results": {"notes": ["The bands are r²SCAN's, corrected by a fit to HSE06's own levels at 46 k-points. Near the edges the fit misses a point that is left out of it by about 6 meV, on average.", "The bands have a gap of 1.66 eV, against a gap of 1.41 eV in r²SCAN with spin–orbit coupling.", "Within 0.3 eV of their bottom, the conduction bands have minima at a point near k = (0.73, 0.27, 0.17) (4 valleys, in one spin–orbit branch), at a point near k = (0.73, 0.27, 0.17) (8 valleys, in one spin–orbit branch), at a point near k = (0.07, 0, 0.83) (one valley, 0.16 eV higher) and at the zone-boundary point k = (1, 0, 0) (one valley, 0.24 eV higher). Here k is in the reciprocal axes of the conventional cell. Valleys with a barrier of under 15 meV between them count as one. Where the coupling parts the spins, a valley that is named for a point may lie beside it.", "The undoped values hang on the gap, and the coefficient above all on the assumption that electrons and holes have the same relaxation time. At 900 K they hold only for a perfect crystal, since a real one's defects can outnumber so few carriers. At 900 K the coefficient can be tens of μV/K off, since the sums count no state over 18 kT from the Fermi level. At 300 and 600 K the gap is too wide for the sums to give them.", "The highest power factor is sought among the dopings of 10¹⁷ to 10²¹ per cm³ that give the coefficient the carriers' own sign, and leave the Fermi level within 0.5 eV of the gap. At 900 K it is still rising at one of those limits."]}, "run_times": {"this_property": ["r²SCAN single point, 2 runs (14 atoms): 10 s (3×3×3 k-mesh) and 27 s (5×5×5 k-mesh) on 4 vCPUs (Intel Xeon 6975P-C).", "r²SCAN single point with band energies (14 atoms, 3×3×3 k-mesh, bands at 42 k-points): 25 s on 4 vCPUs (AMD EPYC 9R45).", "r²SCAN single point with band energies (14 atoms, 3×3×3 k-mesh, bands at 16 k-points): 3 s on one H100 GPU.", "r²SCAN+SOC single point with band energies, 7 runs (14 atoms, 3×3×3 k-mesh): from 15 s (bands at 4 k-points) to 81 s (bands at 55 k-points) on 16 vCPUs, summing to 6.2 min.", "Gaussian-process model of a hybrid's correction to the bands, 4 runs: 2 to 4 s each on 4 vCPUs, summing to 11 s.", "HSE06+SOC single point with band energies, 3 runs (14 atoms, 2×2×2 k-mesh, light settings): from 92 s (bands at 12 k-points) to 3.9 min (bands at 18 k-points) on 32 vCPUs, summing to 7.3 min.", "BoltzTraP2, band interpolation and Boltzmann transport (14 atoms, 24 bands, 173 irreducible k-points): 6 s on 4 vCPUs (Intel Xeon).", "BoltzTraP2, band interpolation and search for valleys (14 atoms, 24 bands, 173 irreducible k-points): 3 s on 4 vCPUs (Intel Xeon).", "Together these used 5.6 vCPU-hours and 3 s of an H100."]}}